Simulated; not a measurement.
{"formula": "SrRhRuO6", "space_group": "P312", "property": "magnetic ground state among collinear orders", "method": {"name": "r²SCAN", "program": "dft", "known_error": "On insulators without a U in our tests, it told rightly whether a magnet has a net moment or is an antiferromagnet in 124 of 135, missed measured ordered moments by 0.4 μB on average, and gave an order to 9 of 22 that really have none. Its competing phases and elements may have used one too. Put on one zero, their energies agreed within 0.13 meV per atom in nine of ten, but about one magnetic run in fifty ended in another state."}, "notes": ["The moments are spins alone, and a site's is that within a sphere whose radius is about 0.4 of its atom's shortest bond. That holds only a third to three quarters of a 4d or 5d ion's spin.", "The ground state leaves out spin–orbit coupling, which is strong on Rh and Ru, and can change or remove the moments, and with them the order and any gap."], "caution": "Some of these results are doubtful; see the notes after them.", "values": {"magnetic_order": "antiferromagnetic", "kind_of_order_is_decided_in_this_method": true, "net_moment_μB_per_formula_unit": 0.0, "site_moments_μB": {"Rh": [0.57, -0.57], "Ru": [1.15, -1.15]}, "list_of_orders": [{"order": "the ground state's order (spins opposed in all of the Rh–Ru pairs at 3.01 Å, none of the Rh–Rh pairs at 5.21 Å, none of the Ru–Ru pairs at 5.21 Å, all of the Rh–Rh pairs at 5.23 Å and all of the Ru–Ru pairs at 5.23 Å)", "energy_meV_per_magnetic_atom": -2.7}, {"order": "Rh opposed to Ru (spins opposed in all of the Rh–Ru pairs at 3.01 Å, none of the Rh–Rh pairs at 5.21 Å, none of the Ru–Ru pairs at 5.21 Å, none of the Rh–Rh pairs at 5.23 Å and none of the Ru–Ru pairs at 5.23 Å)", "energy_meV_per_magnetic_atom": 0}, {"order": "spins opposed in 2/3 of the Ru–Ru pairs at 5.21 Å and all at 5.23 Å (no moment on Rh and 0.8 μB on Ru)", "energy_meV_per_magnetic_atom": 54}]}, "structure": {"cell": {"a": 5.214, "c": 5.233}, "sites": [["Sr", "1a", 0, 0, 0], ["Rh", "1d", "1/3", "2/3", 0.5], ["Ru", "1f", "2/3", "1/3", 0.5], ["O", "6l", 0.3868, 0.0049, 0.2975]], "relaxed_in": "r²SCAN", "starting_structure": "a calculated one from the Alexandria database"}, "ground_state": {"method": "r²SCAN", "program": "dft", "energy_above_hull_meV_per_atom": 28}, "notes_on_the_results": {"notes": ["By their coarse meshes of k-points, the list's energies can be several meV off.", "Spins are opposed in all of the Rh–Ru pairs at 3.01 Å.", "This is the lowest state found from nine collinear starts. The list's distances and energies, per Rh or Ru atom, are from rougher runs with fewer k-points, on the structure relaxed from parallel spins. With the full k-points, and relaxed only where that promised a gain, this state lies 2.6 meV per Rh or Ru atom below the state that parallel spins led to. Relaxing this order promised next to no gain, so its structure is the one to which the parallel start relaxed. Some spins of a parallel start turned over by themselves, so there is no relaxed parallel state to compare with. The list leaves out further states, from +58 up.", "Without a U, the gap in r²SCAN of a compound with moments on an open d shell can be several times too narrow."]}}